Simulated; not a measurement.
{"formula": "K2CeCu2S4", "space_group": "C2/m", "property": "effective masses", "method": {"name": "r²SCAN without spin–orbit coupling or phonons, as the bare bands' conductivity masses, averaged over each edge's carriers at 300 K", "program": "The DFT code and BoltzTraP2 26.3.1"}, "notes": ["A carrier's mass is the harmonic mean over directions.", "The distance to the next band is the least at one k-point, among the states within 0.1 eV of the edge.", "Values are capped at 50 mₑ. A heavier mass is only rough, and the interpolation's noise can make it far too light.", "Coordinates of k are in the reciprocal axes of the conventional cell.", "The remaining notes are on the crystal's structure and ground state.", "r²SCAN leaves the 4f electron of trivalent Ce at the Fermi level, which can make an insulator a metal. A partly filled 4f shell has several states in r²SCAN, and a calculation can end in one that is up to 0.1 eV per atom above the lowest.", "r²SCAN puts Cu's and Ag's filled d levels too high, so such a compound's gap is typically 0.6 to 1.1 eV too narrow, and can close."], "caution": "Some of these results are doubtful; see the notes after them.", "structure": {"cell": {"a": 14.415, "b": 3.968, "c": 7.553, "beta": 110.12}, "sites": [["K", "4i", 0.1363, 0, 0.563], ["Ce", "2a", 0, 0, 0], ["Cu", "4i", 0.3202, 0, 0.0141], ["S", "4i", 0.2014, 0, 0.1705], ["S", "4i", 0.4778, 0, 0.2353]], "relaxed_in": "r²SCAN", "starting_structure": "a calculated one from the Materials Project"}, "values": {"electron_mass_mₑ": 20, "electron_masses_by_direction_mₑ": {"along b": 7.1, "at 3° from c": "over 50", "at 3° from the normal to the bc plane": "over 50"}, "electron_density_of_states_mass_mₑ": 23, "effective_density_of_conduction_states_at_300_K_per_cm3": 2.8e+21, "conduction_bottom_at": "zone-boundary point k = (0.5, 0.5, 0)", "distance_to_the_next_conduction_band_eV": 0.0, "hole_mass_mₑ": 1.6, "hole_masses_by_direction_mₑ": {"along b": 0.54, "along a": 20, "normal to the ab plane": "over 50"}, "hole_density_of_states_mass_mₑ": 5.0, "effective_density_of_valence_states_at_300_K_per_cm3": 2.8e+20, "valence_top_at": "Γ", "distance_to_the_next_valence_band_eV": 0.25}, "ground_state": {"method": "r²SCAN", "program": "dft", "energy_above_hull_meV_per_atom": 0, "magnetic_order": "none"}, "notes_on_the_results": {"notes": ["Electrons, whose edge lies at the zone-boundary point k = (0.5, 0.5, 0): 7.09 mₑ along b, 190 at 3° from c and over 730 at 3° from the normal to the bc plane, with a harmonic mean of 20.3. Their density-of-states mass, with all bands and valleys, is 23.1 mₑ. At the edge's own wavevector, the next band lies 0.05 eV higher. Among the states within 0.1 eV of the edge, that vertical distance falls to zero.", "Holes, whose edge lies at Γ: 0.54 mₑ along b, 20.0 along a and 270 normal to the ab plane, with a harmonic mean of 1.59. Their density-of-states mass, with all bands and valleys, is 4.98 mₑ. At the edge's own wavevector, the next band lies 0.37 eV lower. Among the states within 0.1 eV of the edge, that vertical distance falls to about 0.25 eV.", "HSE06 puts the conduction bottom near k = (0, 0.4, 0), so the electrons' masses may differ from these.", "The gap of these bands, 0.34 eV, is well under HSE06's with spin–orbit coupling, 1.16, so their edges may be other states than the real ones, or have other shapes.", "The conduction band may be cerium's 4f, which r²SCAN misplaces.", "The remaining notes are on the crystal's structure and ground state.", "Its Ce comes out tetravalent, with no moment, which is doubtful in a compound without N, O, F or Cl: in our tests Ce was trivalent in all 30 such compounds that had a gap and a measured structure, though most of their formulas ask for that. So the real crystal, if it exists, may have moments on Ce, and then a narrower gap or none, whatever the method's usual error."], "on_the_method": {"known_error": "We have no test on bands as narrow as its electrons', whose masses depend strongly on the functional, and whose real carriers often hop as small polarons."}}, "run_times": {"this_property": ["r²SCAN single point with band energies, 2 runs (9 atoms, 108 k-points): 25 s (bands at 86 k-points) and 36 s (bands at 1 k-point) on 4 vCPUs (Intel Xeon).", "r²SCAN single point with band energies, 4 runs (9 atoms, 108 k-points): from 8 s (bands at 295 k-points) to 12 s (bands at 320 k-points) on 16 vCPUs (AMD EPYC), summing to 40 s.", "BoltzTraP2, band interpolation and Boltzmann transport (9 atoms, 9 bands, 599 irreducible k-points): 9 s on 4 vCPUs (AMD EPYC).", "Together these used 15 vCPU-minutes."]}}